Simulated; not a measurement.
{"formula": "Nd(HCO2)3", "space_group": "R3m", "property": "Bader charges", "method": {"name": "r²SCAN, with Bader's analysis of the density", "program": "our DFT code", "known_error": "In our tests on ten compounds of lanthanides with 4f in the core, our DFT code's charge on the lanthanide was 0.03 to 0.08 e higher than VASP's, and no other element's differed by more."}, "notes": ["A Bader charge is not an oxidation state: in a salt it's usually smaller, and in an alloy it also counts how the atoms share the space.", "Our own script averages the atoms' charges, and gives any maximum of the density on a bond between two like atoms of a non-metal or metalloid to those atoms.", "The remaining notes are on the crystal's structure and ground state.", "Nd is calculated as trivalent, with its 4f electrons held in the core, so their moment and levels are left out. Its PAW file is pslibrary's, regenerated with an added f projector that was set by agreement with VASP.", "The gap in r²SCAN is usually too narrow, but the 4f levels that are left out, above all Pr's and Tb's, can really lie inside a wide gap, and make the real one narrower still."], "structure": {"cell": {"a": 10.588, "c": 4.082}, "sites": [["Nd", "3a", 0, 0, 0], ["H", "9b", 0.1613, 0.8387, 0.4634], ["C", "9b", 0.1802, 0.8198, 0.2082], ["O", "9b", 0.1339, 0.8661, 0.983], ["O", "9b", 0.2485, 0.7515, 0.1628]], "relaxed_in": "r²SCAN", "starting_structure": "a measured one from the Crystallography Open Database"}, "values": {"mean_charges_e": {"Nd": 2.36, "H": 0.12, "C": 1.68, "O": -1.3}, "mean_basin_volumes_Å3": {"Nd": 16.2, "H": 4.6, "C": 5.9, "O": 14.1}}, "ground_state": {"method": "r²SCAN", "program": "our DFT code", "energy_above_hull_meV_per_atom": 122, "magnetic_order_without_4f_moments": "none"}, "run_times": {"this_property": ["Our DFT code, r²SCAN single point with Bader charges (13 atoms, 320 k-points): 15 s on 4 vCPUs (AMD EPYC)."]}}